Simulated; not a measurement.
{"formula": "Nb5Mo4Au", "space_group": "P4/mmm", "property": "orbital make-up of the electronic states", "method": {"name": "r²SCAN, with Löwdin's projections of the states", "program": "our DFT code", "known_error": "In our tests on 61 crystals, our DFT code and VASP agreed within 0.05 eV on a centre and 1 point on a share nine times in ten, but another choice of orbitals often changes a share by 10 to 60% of itself, and typically moves a centre by 0.1 eV, or by 0.3 for an early metal's d and 0.7 for a metal's p."}, "notes": ["Our DFT code projects the states on free atoms' orbitals, made orthogonal by Löwdin's method, and our own script averages over energy, so counts and shares are approximate.", "A shell's centre is the mean energy of the middle 80% of its filled states, over all its element's atoms, and its marks are the means around their 10% and 90% points. Its count includes its share of the bonds, so a formally empty shell has one too.", "Energies are from the Fermi level, and states are counted down to −12 eV, or −17 for Nb 4d and Mo 4d. A shell may have gaps between its marks, so its centre is a mean and needn't be a level. Weight in a distant band can pull a mark far out, and the centre too.", "Densities of states are of both spins, and are converged to about 5%, except beside narrow peaks and in dips. Those at the Fermi level are averaged over about 0.1 eV, so beside a steep edge they take in its tail.", "The rest of the states lies in shells that aren't named, such as most elements' outer s, or in no orbital, as between the atoms. Most metals' empty p shells aren't projected on, so their neighbours' counts and shares take in part of that weight.", "These states are calculated without spin–orbit coupling, which would split Au 5d."], "values": {"filled_shells": {"Nb 4d": {"electrons_per_atom": 4.2, "centre_eV": -2.22, "lower_mark_eV": -4.4, "upper_mark_eV": -0.5}, "Mo 4d": {"electrons_per_atom": 5.3, "centre_eV": -2.11, "lower_mark_eV": -3.8, "upper_mark_eV": -0.6}, "Au 5d": {"electrons_per_atom": 9.5, "centre_eV": -5.42, "lower_mark_eV": -6.2, "upper_mark_eV": -3.3}}, "states_at_the_fermi_level_per_eV_per_atom": 0.87, "mean_states_per_eV_per_atom_in_ranges_from_the_fermi_level": {"−1.5 to 0 eV": 1.07, "−0.3 to 0 eV": 0.81, "0 to 0.3 eV": 0.82, "0 to 1.5 eV": 0.61}, "shares_at_the_fermi_level_percent": {"Nb 4d": 52, "Mo 4d": 29, "Au 5d": 4, "the rest": 14}, "states_at_the_fermi_level_per_eV_per_atom_of_its_element": {"Nb 4d": 0.91, "Mo 4d": 0.63, "Au 5d": 0.35}}, "structure": {"cell": {"a": 3.25, "c": 16.053}, "sites": [["Nb", "1a", 0, 0, 0], ["Nb", "2g", 0, 0, 0.1987], ["Nb", "2g", 0, 0, 0.3918], ["Mo", "2h", 0.5, 0.5, 0.0994], ["Mo", "2h", 0.5, 0.5, 0.3002], ["Au", "1d", 0.5, 0.5, 0.5]], "relaxed_in": "r²SCAN", "starting_structure": "a calculated one from the Alexandria database"}, "ground_state": {"method": "r²SCAN", "program": "our DFT code", "energy_above_hull_meV_per_atom": 50, "magnetic_order": "none"}, "notes_on_the_results": {"notes": ["Within 1.5 eV of the Fermi level the density of states, per eV and atom and averaged over about 0.1 eV, is highest (1.34) at −0.90 eV. Within 1.5 eV of the Fermi level it is lowest (0.43) at +0.90 eV."]}, "run_times": {"this_property": ["Our DFT code, r²SCAN single point with density of states (10 atoms, 363 k-points, 1,600-point k-mesh for the density of states): 15 s on 16 vCPUs (AMD EPYC)."]}}